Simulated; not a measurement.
{"formula": "LiScPaS4", "space_group": "Imma", "property": "orbital make-up of the electronic states", "method": {"name": "r²SCAN, with Löwdin's projections of the states", "program": "our DFT code", "known_error": "In our tests on 61 crystals, our DFT code and VASP agreed within 0.05 eV on a centre and 1 point on a share nine times in ten, but another choice of orbitals often changes a share by 10 to 60% of itself, and typically moves a centre by 0.1 eV, or by 0.3 for an early metal's d and 0.7 for a metal's p."}, "notes": ["Our DFT code projects the states on free atoms' orbitals, made orthogonal by Löwdin's method, and our own script averages over energy, so counts and shares are approximate.", "A shell's centre is the mean energy of the middle 80% of its filled states, over all its element's atoms, and its marks are the means around their 10% and 90% points. Its count includes its share of the bonds, so a formally empty shell has one too.", "In reality the 5f states of Pa are much changed by spin–orbit coupling and by correlation, which are left out, so their figures are only a rough guide.", "The shares of the highest filled and the lowest empty state are means over any states that are degenerate with them. Those within 0.3 eV can differ, since a flatter band nearby can outweigh that state.", "The rest of the states lies in shells that aren't named, such as most elements' outer s, or in no orbital, as between the atoms. Most metals' empty p shells aren't projected on, so their neighbours' counts and shares take in part of that weight.", "The d shells of Sc and Pa are wide enough to take in part of the neighbours' states, so their weight in the filled states can be too high.", "The remaining notes are on the crystal's structure and ground state.", "Few compounds of Pa have been made, so a missing competing phase is likelier than usual.", "A partly filled 5f shell has several states in r²SCAN, and a calculation can end in one that is up to 0.1 eV per atom above the lowest, with another gap and another ranking of the magnetic orders.", "r²SCAN puts the filled 5f levels of protactinium too high and the empty ones too low, so the real gap may be much wider than r²SCAN's.", "r²SCAN can choose the wrong magnetic order, or give one to a crystal that really has none."], "caution": "The crystal's structure or ground state is in some doubt; see the notes after the results.", "values": {"filled_shells": {"Sc 3d": {"electrons_per_atom": 1.5, "centre_eV": null, "lower_mark_eV": null, "upper_mark_eV": -3.0}, "Pa 6d": {"electrons_per_atom": 2.3, "centre_eV": null, "lower_mark_eV": null, "upper_mark_eV": -3.3}, "Pa 5f": {"electrons_per_atom": 1.8, "centre_eV": -1.43, "lower_mark_eV": -3.8, "upper_mark_eV": 0.0}, "S 3p": {"electrons_per_atom": 4.7, "centre_eV": -3.73, "lower_mark_eV": -5.0, "upper_mark_eV": -2.6}}, "shares_within_0.3_eV_of_the_valence_band_top_percent": {"Pa 5f": 95, "Sc 3d": 2, "S 3p": 1, "Pa 6d": 1, "the rest": 1}, "shares_within_0.3_eV_of_the_conduction_band_bottom_percent": {"Sc 3d": 47, "Pa 6d": 27, "Pa 5f": 19, "S 3p": 3, "the rest": 3}, "shares_of_the_highest_filled_state_percent": {"Pa 5f": 99, "S 3p": 1}, "shares_of_the_lowest_empty_state_percent": {"Sc 3d": 51, "Pa 6d": 43, "S 3p": 3, "the rest": 3}, "other_spins_edge_below_the_valence_band_top_eV": 2.21, "other_spins_edge_above_the_conduction_band_bottom_eV": 0.15, "top_and_bottom_have_opposite_spins": false}, "structure": {"cell": {"a": 7.532, "b": 8.119, "c": 10.909}, "sites": [["Li", "4e", 0, 0.25, 0.6369], ["Sc", "4c", 0.25, 0.25, 0.25], ["Pa", "4a", 0, 0, 0], ["S", "8h", 0, 0.0281, 0.2482], ["S", "8i", 0.2442, 0.25, 0.0103]], "relaxed_in": "r²SCAN", "starting_structure": "a calculated one from the Alexandria database"}, "ground_state": {"method": "r²SCAN", "program": "our DFT code", "energy_above_hull_meV_per_atom": 46, "magnetic_order": "ferromagnetic", "kind_of_order_is_decided_in_this_method": false}, "notes_on_the_results": {"notes": ["Part of Sc 3d lies far down, among the s bands, which pull its lower mark down to −10.0 eV, and can pull its centre too, which comes out at −4.12 eV, so neither is given as a value.", "Part of Pa 6d lies far down, among the s bands, which pull its lower mark down to −13.6 eV, and can pull its centre too, which comes out at −5.88 eV, so neither is given as a value.", "Energies are from the valence-band top, and states are counted down to −12 eV, or −17 for Sc 3d, Pa 6d and S 3p. A shell may have gaps between its marks, so its centre is a mean and needn't be a level. Weight in a distant band can pull a mark far out, and the centre too.", "The remaining notes are on the crystal's structure and ground state.", "The ground state's moments on protactinium are the spins alone, without the orbital moments that spin–orbit coupling brings. The real moments on protactinium, and their order, may be quite different, or they may vanish.", "The magnetic order is undecided, since the lowest states are too close to rank with confidence.", "The gap depends on the order: in r²SCAN and on the same k-points, another state, with opposed spins and no net moment, has a gap of 0.25 eV."]}, "run_times": {"this_property": ["Our DFT code, r²SCAN single point with density of states (14 atoms, 6×6×6 k-mesh, 9×9×9 k-mesh for the density of states, spin-polarised): 55 s on 16 vCPUs (AMD EPYC)."]}}